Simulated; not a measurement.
{"fragment": "Rh(CH2CHCHCH2)", "formula": "RhC4H6", "face": "Rh(111)", "about": "Part of a network of reactions for the thermal atomic layer deposition of Rh on itself. The slab was cut from the crystal at rev-vdW-DF2's lattice (a = 3.811 Å), and is 6.6 Å thick, with its lowest 50% of atoms held. In rev-vdW-DF2's tests of this slab with Cl, CO and an adatom, a finer k-mesh than the energies' moved an energy of adsorption by up to 0.01 eV (0.6%), a wider cell (where the site was the same) by 0.04 eV (2.1%), and more held layers by 0.06 eV (3.0%), where the percentages are of those energies' mean size. The clean slab has no moment in rev-vdW-DF2, but r²SCAN+rVV10 has a magnetic state that is 3 meV an atom lower, which isn't used.", "method": "Plane-wave PAW DFT. rev-vdW-DF2 made the structures and vibrations, from starts that learned potentials proposed, and r²SCAN+rVV10, optB88-vdW and RPBE are single points on those structures. optB88-vdW is close kin to rev-vdW-DF2, so their agreement shows little, and RPBE has no dispersion, so it binds large fragments too weakly. A star marks what is adsorbed. Each fragment is alone in its cell on a clean face, where a film that grows is crowded and rough. Energies are electronic, with no zero-point energy unless they say so. The slab is Rh64, with its lowest 32 atoms held, in a cell of 1.01 nm² by 25 Å, with a dipole correction. Its k-mesh is 2×2 shifted for structures and 3×3 shifted for energies, which are extrapolated from a Gaussian smearing of 0.2 eV. Each energy had a search for lower electronic states. rev-vdW-DF2's also tested for a magnet, and the other methods have spin only where it found one. Free molecules and solids were relaxed in rev-vdW-DF2 too, in cells and meshes of their own, and each method has one cutoff for them and the slab. Atoms count as bonded within 1.22 times the sum of their covalent radii plus 0.1 Å, and hollows of different stacking aren't told apart. Wavenumbers are with the slab held still, so by the reduced mass the stretch of a bond to one of its atoms is too low, by up to about half where that atom is much the lighter.", "search": "The learned potential PET-MAD relaxed 112 starts, which were made by docking it at random sites. It then tried 96 changes to the lowest. Another learned potential relaxed 144 more starts. DFT relaxed 5 of the proposed structures.", "known_errors": ["Against 9 binding energies of H, O and small molecules on Ru, Rh and Ir, derived from measurements, the mean absolute error was 0.33 eV (29% of the mean size) in rev-vdW-DF2, 0.49 (43%) in r²SCAN+rVV10, 0.33 (29%) in optB88-vdW and 0.29 (25%) in RPBE. In rev-vdW-DF2, all of them were too strong. RPBE's error is mostly that of NH₃ and two alkanes, which it binds too weakly or not at all. In rev-vdW-DF2, 7 differences between them of over 0.2 eV (0.61 on average) were 25% off, and 100% had the right sign. So rev-vdW-DF2 missed our pass mark (0.2 eV and 25%, with differences under 50% off and 85% right in sign). Trends between faces are barely tested. No measured case had a halogen, a precursor or a large ligand, or was on Mo or a compound.", "In all 26 whole reactions that were checked against tabulated enthalpies (of metal halides, carbonyls and RuO₄), all four methods put the way from the gaseous precursor to the film too far uphill, by a mean 1.6 to 1.9 eV a molecule (47% to 57% of the mean size). Their spread doesn't show this error, and how it's shared among the steps is unknown.", "A random 75 early fragments were searched again, about three times as hard and from another seed. In rev-vdW-DF2 that found a state over 0.1 eV lower (3% of a mean formation energy) in 6 of them, by at most 0.8 eV. The larger ones among them had had about 50 to 65 starts on PET-MAD, where later ones have 112."], "first_starts_that_became_something_else_on_PET-MAD": {"RhH(CH2CHCCH2)*": 2, "RhH* + CH2CHCCH2*": 1}, "formation_energy_eV": {"reaction": "Rh(solid) + 4 CH4(g) → Rh(CH2CHCHCH2)* + 5 H2(g)", "rev-vdW-DF2": 3.87, "r²SCAN+rVV10": 4.12, "optB88-vdW": 3.81, "RPBE": 5.16, "range": "1.35 eV, 32% of their mean size (0.31 eV without RPBE)", "signs": "agree"}, "in_rev-vdW-DF2": {"bonded": "Rh to 3 Rh; C to 1 Rh (×2)", "bonds_to_the_slab_Å": {"Rh1–Rh(s)": [2.42, 2.52, 2.62], "C2–Rh(s)": [2.19], "C5–Rh(s)": [2.19]}, "own_bonds_Å": {"C2–C5": 1.43, "Rh1–C7": 2.15, "C5–C7": 1.47, "Rh1–C9": 2.1, "C7–C9": 1.42}, "bader_charge_e": 0.02, "bader_charges_e": {"Rh1": 0.15, "C2": -0.13, "C5": -0.05, "C7": -0.06, "C9": -0.13}, "work_function_eV": {"clean": 5.43, "with_it": 4.57}, "d_band_centre_of_the_bonded_atoms_when_clean_eV": -1.77, "largest_move_of_a_slab_atom_Å": 0.28, "wavenumbers_cm-1": "45 60 86 112 165 178 269 306 363 409 479 522 677 722 840 850 881 906 918 988 1169 1175 1188 1280 1387 1423 1458 2967 3000 3013 3023 3051 3083", "poses_and_their_eV_above_it_on_the_structures_mesh": [["Rh to 3 Rh; C to 1 Rh (×2)", 0.0], ["Rh to 3 Rh; C to 1 Rh (×2)", 0.02], ["Rh to 3 Rh; C to 1 Rh (×2)", 0.06], ["Rh to 4 Rh; C to 1 Rh (×2)", 0.1], ["Rh to 3 Rh; C to 1 Rh", 0.14]], "structure_Å": "Rh1 0.00 0.00 1.93; C2 3.97 1.33 2.18; H3 4.62 2.20 2.32; H4 4.43 0.37 2.44; C5 2.58 1.48 2.44; H6 2.19 2.49 2.62; C7 1.80 0.40 3.04; H8 2.33 -0.56 3.15; C9 0.64 0.64 3.82; H10 0.33 -0.10 4.57; H11 0.32 1.67 4.02; Rh(s) -1.26 -1.00 0.00; Rh(s) 1.51 -0.98 0.03; Rh(s) 0.16 1.46 0.01; Rh(s) 2.90 1.38 0.28"}, "run_times": ["a search for a fragment's poses with the learned potential PET-MAD (75 atoms): 556 s on 16 vCPUs (AMD EPYC).", "relaxations with a learned potential, and not DFT (75 atoms): 21 s on one shared H100.", "rev-vdW-DF2 relaxation of a slab, 6 runs (64 to 75 atoms): 27 to 309 s each on 16 vCPUs (AMD EPYC, Intel Xeon).", "rev-vdW-DF2 single point on a slab, with a search for lower electronic states, 3 runs (64 to 75 atoms): 18 to 310 s each on 16 vCPUs (AMD EPYC).", "r²SCAN+rVV10 single point on a slab, with a search for lower electronic states, 2 runs (64 to 75 atoms): 101 to 716 s each on 16 vCPUs (AMD EPYC, Intel Xeon).", "optB88-vdW single point on a slab, with a search for lower electronic states, 2 runs (64 to 75 atoms): 40 to 47 s each on 16 vCPUs (AMD EPYC).", "RPBE single point on a slab, with a search for lower electronic states, 2 runs (64 to 75 atoms): 29 to 59 s each on 16 vCPUs (AMD EPYC, Intel Xeon).", "rev-vdW-DF2 force constants of an adsorbate by finite differences in the DFT code, 2 runs (75 atoms): 408 to 511 s each on 16 vCPUs (AMD EPYC)."]}